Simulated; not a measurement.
{"material": "amorphous SiO₂/largely crystalline HfO₂ with an oxide layer of 75% La and 25% Tc", "family": "dipole layers between amorphous silica and largely crystalline hafnia", "design": {"dopant": "La", "codopant": "Tc", "share": 25}, "added_cations_1e14_per_cm2": {"La": 5.44, "Tc": 1.81}, "method": "Learned potentials made this structure. NEP89 quenched the two films, and PET-MAD relaxed them, and then, with every mass set to 25 u, melted the middle of the stack at 5000 K, held it at 3200 K for 4.5 ps, cooled it to 1400 K in 9 ps and then to 100 K, and relaxed it. r²SCAN at 500 eV (PAW, Γ point, dipole correction) then relaxed it for up to 12 steps, towards 0.12 eV/Å. Atoms tagged 0 stayed where the potentials put them, and those tagged 2 moved as one body. The undoped stacks' and crystalline oxides' values were calculated beforehand in the DFT code, with the same PAW files. A threshold shift is the vacuum step of a blank, which is the same stack with a layer of HfO₂, less this stack's. In trials with Tc alone, no chain of bonds joined the silica to the hafnia in 8 of 11 cells. The shift of such a cell is that of two separate faces with the oxide between them, and not of a bonded gate stack.", "check_against_measurements": "This method missed its check: for six elements, differences between mean shifts were 0.32 V off, where 0.25 was allowed and predicting no change gives 0.44. That supports a large change's direction, and not its size. The other quantities are unchecked. No measured shift was compared for Tc.", "limits": "There is no silicon channel, gate metal or fixed charge, and the layer was put at the interface by hand. The potentials have no explicit long-range electrostatics. PET-MAD's energies favour large dipoles more than r²SCAN's do, so it probably exaggerates differences between layers. The slab's free faces can set its gap. The melt's height is fixed by an assumed volume for each oxide, which the added thickness mostly repeats.", "note": "This is one small glass. Its step scatters from glass to glass by 0.6 to 1.2 V, depending on the layer, so only the mean of many is a prediction. A state's shares are as the DFT code divides it among the atoms, and another division would give other shares.", "zero_of_the_shifts": "The blank only adds HfO₂ to HfO₂, which should shift nothing, yet its vacuum step lies 0.26 ± 0.05 V from that of the stack with no layer, for an unknown cause. So the zero of these shifts is unsure by about that much, and those from the blank were mostly more negative than the measured ones.", "threshold_shift_of_all_cells_V": {"mean": -0.511, "standard_error": 0.071, "cells": 113, "mean_from_the_stack_with_no_layer": -0.247}, "r2SCAN": {"vacuum_step_hafnia_less_silica_eV": 0.004, "slab_gap_eV": 1.115, "highest_filled_state_shares": {"O": 0.95, "Si": 0.0, "Hf": 0.04, "La": 0.01, "Tc": 0.0}, "lowest_empty_state_shares": {"O": 0.49, "Si": 0.0, "Hf": 0.0, "La": 0.02, "Tc": 0.48}, "threshold_shift_V": -1.432, "largest_force_left_eV_per_angstrom": 0.549, "dopants": {"La": {"effective_coordination_number": 4.87, "oxygen_bond_angstrom": 2.39, "share_of_its_oxygens_on_Si": 0.35, "share_of_its_oxygens_on_Hf": 0.5}, "Tc": {"effective_coordination_number": 4.31, "oxygen_bond_angstrom": 1.752, "share_of_its_oxygens_on_Si": 0.0, "share_of_its_oxygens_on_Hf": 0.22}}, "Si_O_Si_bridges": 44, "oxygens_on_one_Si": 8, "O_O_bonds": 0}, "structure_from_the_learned_potentials": {"cell_angstrom": [10.5, 10.5, 30.0], "elements": "O Si Si Si O O O Si O O O Si Si O Si O Si Si Si O Si O O Si O O O Si Si O O O O O Si O O Si O O Si O O O O Si O O Si O O O O Si O Si O O O Si Si O O Si O O O O O O O O O O O O O O O Hf O O O Hf O O O Hf O O Hf O Hf O O O O Hf O O O Hf O O Hf O O Hf Hf Hf O O O Hf O Hf O O O O O Hf Hf Hf Hf O O O Hf Hf O O Hf O O O Hf Hf Hf O Hf O O O O La O Tc La La O La O La La Tc O O O O O O O O O O O O", "tags": "001111000001101110010001101001100011101001111100110101001111100011011110122121111112121212212111211222211221211221212212121221111222122211212221111111111111111111111111", "positions_angstrom": [[3.377, 3.662, 5.791], [4.443, 4.417, 6.775], [7.128, 6.522, 8.935], [5.057, 10.093, 12.842], [7.608, 6.94, 12.115], [1.701, 6.546, 11.769], [4.053, 10.207, 8.24], [3.452, 9.07, 7.237], [10.32, 10.194, 5.605], [0.429, 7.787, 6.888], [9.6, 4.135, 7.103], [1.252, 9.478, 13.842], [4.778, 0.314, 9.626], [0.727, 4.237, 5.148], [6.712, 1.855, 14.024], [4.692, 10.312, 11.201], [0.894, 7.836, 11.307], [1.226, 7.245, 8.236], [0.24, 4.218, 8.221], [3.342, 4.213, 13.272], [5.361, 7.169, 6.72], [0.87, 9.965, 8.06], [9.397, 2.346, 5.114], [8.36, 8.005, 11.12], [0.69, 1.284, 9.958], [4.699, 8.564, 6.333], [8.141, 4.751, 14.827], [9.644, 3.925, 5.516], [10.428, 0.563, 8.735], [1.576, 9.06, 12.241], [9.042, 10.427, 9.282], [4.219, 6.012, 6.652], [7.773, 5.666, 7.747], [6.551, 6.678, 5.728], [0.692, 2.792, 10.533], [6.524, 0.3, 13.42], [8.128, 1.696, 10.967], [0.819, 9.331, 6.56], [9.382, 6.606, 16.316], [2.749, 7.837, 8.075], [1.814, 3.294, 5.994], [10.199, 3.707, 9.632], [10.383, 2.808, 11.984], [4.047, 0.261, 13.882], [5.645, 2.732, 13.158], [4.731, 3.921, 12.559], [6.019, 4.172, 6.382], [0.948, 5.666, 8.333], [7.788, 0.28, 10.234], [4.043, 1.731, 9.572], [9.992, 1.498, 7.482], [9.831, 7.997, 11.715], [1.41, 1.772, 5.584], [3.713, 3.275, 9.726], [2.364, 9.515, 6.109], [7.235, 5.285, 6.238], [5.686, 5.295, 12.642], [2.182, 3.391, 10.371], [0.816, 7.896, 9.683], [8.69, 2.759, 12.065], [7.014, 5.473, 11.711], [4.112, 3.984, 8.3], [5.928, 7.349, 8.247], [10.37, 1.303, 5.9], [6.61, 5.582, 10.142], [5.407, 9.159, 20.491], [1.483, 3.366, 7.592], [8.229, 7.518, 9.587], [6.405, 0.381, 9.392], [8.071, 4.246, 11.855], [4.622, 3.82, 10.936], [8.346, 4.826, 5.121], [3.539, 4.21, 19.098], [3.358, 5.282, 23.068], [10.356, 0.031, 23.065], [0.27, 8.919, 18.826], [6.856, 7.809, 22.878], [1.373, 3.826, 20.399], [4.701, 0.384, 17.155], [3.343, 8.125, 20.776], [5.129, 6.705, 21.309], [1.627, 1.372, 21.171], [1.515, 9.192, 20.968], [10.357, 3.808, 24.454], [10.308, 6.311, 19.326], [8.605, 2.514, 24.826], [1.671, 5.977, 17.399], [1.607, 1.145, 23.348], [6.866, 6.731, 19.255], [5.106, 7.767, 24.834], [3.358, 3.807, 24.451], [4.142, 6.084, 15.165], [5.108, 1.144, 23.348], [3.295, 9.504, 19.272], [8.809, 3.807, 20.494], [5.1, 1.346, 21.12], [3.355, 2.556, 22.865], [8.473, 5.404, 19.378], [5.27, 5.458, 17.488], [1.611, 4.954, 24.885], [3.357, 0.029, 23.062], [8.607, 6.4, 23.365], [1.606, 2.514, 24.819], [3.524, 6.744, 19.339], [1.837, 5.544, 19.294], [8.607, 10.211, 24.882], [10.358, 5.284, 23.073], [7.034, 8.019, 20.83], [10.356, 9.064, 24.461], [1.49, 10.476, 19.25], [1.389, 0.548, 14.227], [5.107, 2.513, 24.82], [10.349, 2.559, 22.867], [3.203, 0.171, 15.796], [5.107, 4.953, 24.884], [10.358, 7.972, 20.645], [10.348, 7.811, 22.879], [8.604, 7.768, 24.84], [6.695, 4.132, 19.21], [6.856, 2.557, 22.866], [4.176, 8.14, 16.993], [8.606, 1.147, 23.351], [6.84, 2.636, 20.679], [5.109, 6.396, 23.362], [6.858, 3.806, 24.453], [8.654, 9.051, 20.595], [6.574, 1.504, 18.91], [8.523, 1.453, 21.254], [4.925, 0.236, 19.311], [3.357, 9.062, 24.457], [6.859, 5.282, 23.07], [1.608, 10.209, 24.879], [10.307, 2.44, 20.746], [5.106, 10.209, 24.88], [1.604, 7.768, 24.832], [8.609, 4.955, 24.886], [5.146, 5.407, 19.748], [3.25, 2.825, 20.699], [6.857, 9.062, 24.46], [3.377, 1.59, 19.125], [1.607, 6.397, 23.362], [6.858, 0.029, 23.065], [3.355, 7.807, 22.877], [8.575, 6.53, 21.24], [8.26, 2.207, 13.519], [4.877, 2.762, 17.218], [1.701, 6.663, 21.139], [9.487, 4.88, 15.828], [3.466, 6.997, 13.083], [1.496, 2.936, 14.409], [5.063, 3.879, 21.097], [8.096, 8.97, 14.575], [3.113, 2.189, 15.854], [8.706, 1.583, 17.316], [0.864, 7.962, 16.766], [5.053, 6.817, 16.424], [8.944, 4.427, 17.584], [10.114, 3.056, 15.907], [6.564, 7.374, 15.826], [10.367, 8.822, 14.364], [7.729, 9.503, 11.282], [1.789, 10.262, 17.154], [5.208, 8.507, 13.053], [6.625, 2.117, 15.6], [8.514, 10.222, 16.19], [10.437, 1.404, 19.021], [2.418, 8.702, 14.75], [0.422, 5.13, 14.802]]}, "structure_after_r2SCAN": {"cell_angstrom": [10.5, 10.5, 30.0], "elements": "O Si Si Si O O O Si O O O Si Si O Si O Si Si Si O Si O O Si O O O Si Si O O O O O Si O O Si O O Si O O O O Si O O Si O O O O Si O Si O O O Si Si O O Si O O O O O O O O O O O O O O O Hf O O O Hf O O O Hf O O Hf O Hf O O O O Hf O O O Hf O O Hf O O Hf Hf Hf O O O Hf O Hf O O O O O Hf Hf Hf Hf O O O Hf Hf O O Hf O O O Hf Hf Hf O Hf O O O O La O Tc La La O La O La La Tc O O O O O O O O O O O O", "tags": "001111000001101110010001101001100011101001111100110101001111100011011110122121111112121212212111211222211221211221212212121221111222122211212221111111111111111111111111", "positions_angstrom": [[3.377, 3.662, 5.791], [4.443, 4.417, 6.775], [7.115, 6.512, 8.928], [4.976, 10.044, 12.743], [7.541, 6.925, 12.083], [1.822, 6.663, 11.683], [4.053, 10.207, 8.24], [3.452, 9.07, 7.237], [10.32, 10.194, 5.605], [0.429, 7.787, 6.888], [9.6, 4.135, 7.103], [1.007, 9.528, 13.606], [4.796, 0.294, 9.598], [0.727, 4.237, 5.148], [6.624, 1.789, 13.872], [4.643, 10.18, 11.1], [0.87, 7.858, 11.223], [1.226, 7.245, 8.236], [0.24, 4.218, 8.221], [3.408, 4.356, 13.358], [5.361, 7.169, 6.72], [0.87, 9.965, 8.06], [9.397, 2.346, 5.114], [8.354, 7.951, 11.1], [0.673, 1.274, 9.961], [4.699, 8.564, 6.333], [8.05, 4.718, 14.443], [9.644, 3.925, 5.516], [10.428, 0.563, 8.735], [1.328, 9.256, 11.995], [9.054, 10.378, 9.238], [4.219, 6.012, 6.652], [7.773, 5.666, 7.747], [6.551, 6.678, 5.728], [0.674, 2.777, 10.533], [6.417, 0.264, 13.27], [8.149, 1.683, 10.864], [0.819, 9.331, 6.56], [9.161, 6.636, 15.922], [2.749, 7.837, 8.075], [1.814, 3.294, 5.994], [10.196, 3.696, 9.62], [10.342, 2.813, 11.963], [3.88, 0.236, 13.666], [5.569, 2.684, 13.008], [4.715, 3.951, 12.544], [6.019, 4.172, 6.382], [0.948, 5.666, 8.333], [7.813, 0.236, 10.204], [4.137, 1.752, 9.599], [9.992, 1.498, 7.482], [9.81, 7.731, 11.669], [1.41, 1.772, 5.584], [3.706, 3.275, 9.722], [2.364, 9.515, 6.109], [7.235, 5.285, 6.238], [5.704, 5.279, 12.635], [2.168, 3.351, 10.356], [0.74, 7.919, 9.615], [8.654, 2.737, 11.991], [7.0, 5.45, 11.673], [4.112, 3.984, 8.3], [5.928, 7.349, 8.247], [10.37, 1.303, 5.9], [6.566, 5.57, 10.111], [5.127, 8.716, 20.156], [1.483, 3.366, 7.592], [8.209, 7.511, 9.558], [6.424, 0.322, 9.38], [8.044, 4.213, 11.737], [4.534, 3.916, 10.934], [8.346, 4.826, 5.121], [3.234, 3.781, 18.722], [3.065, 4.789, 22.668], [10.064, -0.462, 22.665], [0.134, 8.383, 18.421], [6.564, 7.316, 22.478], [1.081, 3.355, 20.005], [4.467, 0.099, 16.761], [3.047, 7.643, 20.38], [4.782, 6.251, 20.897], [1.349, 0.892, 20.761], [1.236, 8.726, 20.617], [10.065, 3.315, 24.054], [10.012, 5.815, 19.057], [8.313, 2.021, 24.425], [1.09, 5.385, 16.979], [1.314, 0.652, 22.948], [6.536, 6.304, 18.853], [4.813, 7.274, 24.434], [3.065, 3.314, 24.051], [3.57, 6.655, 15.522], [4.816, 0.651, 22.948], [3.027, 9.068, 18.921], [8.569, 3.247, 19.857], [4.842, 0.867, 20.72], [3.063, 2.062, 22.464], [8.148, 4.989, 19.018], [5.08, 5.052, 17.111], [1.318, 4.461, 24.485], [3.064, -0.464, 22.662], [8.314, 5.907, 22.965], [1.314, 2.021, 24.419], [3.172, 6.324, 18.83], [1.489, 5.057, 18.881], [8.315, 9.718, 24.482], [10.065, 4.791, 22.672], [6.746, 7.573, 20.448], [10.063, 8.571, 24.06], [1.227, 10.035, 18.898], [1.173, 0.578, 14.038], [4.814, 2.02, 24.42], [10.057, 2.066, 22.467], [2.907, 0.088, 15.496], [4.815, 4.46, 24.484], [10.102, 7.501, 20.266], [10.055, 7.318, 22.479], [8.312, 7.275, 24.44], [6.378, 3.698, 18.85], [6.563, 2.064, 22.465], [4.966, 8.079, 17.365], [8.314, 0.654, 22.95], [6.558, 2.15, 20.302], [4.816, 5.903, 22.962], [6.566, 3.313, 24.053], [8.391, 8.555, 20.167], [6.326, 1.067, 18.54], [8.239, 0.993, 20.864], [4.674, -0.244, 18.906], [3.064, 8.569, 24.057], [6.566, 4.789, 22.67], [1.316, 9.716, 24.479], [10.034, 1.951, 20.366], [4.813, 9.716, 24.48], [1.312, 7.275, 24.432], [8.316, 4.462, 24.486], [4.815, 4.956, 19.38], [2.958, 2.363, 20.32], [6.564, 8.569, 24.06], [3.147, 1.142, 18.767], [1.314, 5.904, 22.962], [6.565, -0.464, 22.665], [3.062, 7.314, 22.477], [8.212, 6.029, 20.86], [8.171, 2.151, 13.403], [4.725, 2.449, 17.03], [1.45, 6.182, 20.732], [9.355, 4.888, 15.479], [3.497, 6.939, 13.128], [1.377, 3.019, 14.302], [4.759, 3.421, 20.71], [7.878, 8.738, 14.469], [2.867, 2.082, 15.694], [8.48, 1.499, 17.03], [0.808, 7.623, 16.342], [5.034, 6.667, 16.463], [8.549, 4.408, 17.104], [9.966, 3.084, 15.596], [6.333, 6.878, 15.38], [10.159, 8.838, 14.158], [7.814, 9.48, 11.278], [1.561, 9.95, 16.834], [5.208, 8.476, 13.039], [6.51, 2.059, 15.433], [8.161, 10.111, 15.997], [10.179, 0.948, 18.623], [2.206, 8.694, 14.422], [0.243, 5.186, 14.381]]}, "run_times": ["melt and quench of 2 cells with the learned potential PET-MAD, 64 runs (168 atoms): 2,134 to 11,784 s each on 4 vCPUs (AMD EPYC, Intel Xeon).", "r²SCAN relaxation, 128 runs (168 atoms): 155 to 1,141 s each on 16 vCPUs (AMD EPYC, Intel Xeon).", "HSE06 single point, 4 runs (168 atoms): 984 to 2,833 s each on 16 vCPUs (AMD EPYC, Intel Xeon)."]}